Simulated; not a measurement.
{"formula": "Zr2Pd4Au3", "space_group": "C2/m", "property": "Mössbauer parameters", "of": {"nucleus": "197Au"}, "method": {"name": "r²SCAN", "program": "dft", "known_error": "Those of linear gold(I) were 11 to 38% too small, and those of square-planar gold(III) up to 1.9 mm/s off, most of all where the measured one is near zero."}, "notes": ["Spin–orbit coupling is left out, which can move the gradients at and beside Au. In our tests it moved some heavy elements' by next to nothing, and Bi's in Bi₂Se₃ by over half.", "The line was fitted to shifts from −1.47 to +2.45 mm/s, so one outside that range may be further off."], "structure": {"cell": {"a": 9.041, "b": 4.05, "c": 8.675, "beta": 107.36}, "sites": [["Zr", "4i", 0.3304, 0, 0.7773], ["Pd", "4i", 0.0019, 0, 0.3262], ["Pd", "4i", 0.3334, 0, 0.1076], ["Au", "2a", 0, 0, 0], ["Au", "4i", 0.3354, 0, 0.4421]], "relaxed_in": "r²SCAN", "starting_structure": "a calculated one from the Alexandria database"}, "values": {"sites": {"Au1": {"isomer_shift_mm_per_s": null, "quadrupole_splitting_mm_per_s": -2.59, "Vzz_1e21_V_per_m2": -24.2, "asymmetry": 0.21, "Vzz_axis": "at 43° to its shortest bond (to Pd)"}, "Au2": {"isomer_shift_mm_per_s": null, "quadrupole_splitting_mm_per_s": -0.96, "Vzz_1e21_V_per_m2": -9.01, "asymmetry": 0.12, "Vzz_axis": "along a"}}}, "ground_state": {"method": "r²SCAN", "program": "dft", "energy_above_hull_meV_per_atom": 7, "magnetic_order": "none"}, "notes_on_the_results": {"notes": ["The parameters are for atoms at rest. Velocities are for the γ ray of 77.3 keV. The splitting has the sign of eQVzz, for the ground level's tabulated quadrupole moment Q of +547 mb (Stone, IAEA, INDC(NDS)-0833, 2021). A site's number counts its element's sites in the structure's order.", "At Au1 the isomer shift comes out as +3.74 mm/s.", "At Au2 the isomer shift comes out as +3.10 mm/s.", "By Löwdin's projections in the DFT code, Au1's d orbitals hold 9.61 electrons, and dxy + dx²−y² − (dxz + dyz)/2 − dz² is −0.06, with z along the axis of Vzz; Au2's d orbitals hold 9.62 electrons, and dxy + dx²−y² − (dxz + dyz)/2 − dz² is −0.03, with z along the axis of Vzz. These counts move charge from anions to cations, so they compare only between sites with like neighbours, and to about 0.03 electron. A positive imbalance makes Vzz more positive, but uneven p orbitals, which aren't counted, often outweigh it.", "The isomer shift is against a source in Pt, from the density at the nucleus by a straight line that is fitted to the measured shifts of 12 sites. It misses those by nearly a fifth of their range, so the shift isn't given as a value."]}, "run_times": {"this_property": ["r²SCAN single point with electric field gradients (9 atoms, 2,560 k-points): 2.0 min on 16 vCPUs (Intel Xeon).", "r²SCAN single point with electric field gradients on a coarser k-mesh as a check (9 atoms, 1,296 k-points): 2.8 min on 4 vCPUs (Intel Xeon).", "r²SCAN single point (9 atoms, 576 k-points): 16 s on 16 vCPUs (AMD EPYC).", "Together these used 48 vCPU-minutes."]}}